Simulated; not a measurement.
{"formula": "Pd6Sn2As", "space_group": "P-62m", "property": "phonon-limited electrical resistivity", "method": {"name": "Harmonic phonons and their coupling to the electrons by linear response in r²SCAN, without spin–orbit coupling, and then the Boltzmann equation, whose result our own script scales to the converged plasma energy", "program": "dft", "known_error": "In our tests it gave 0.35 to 1.6 times the measured resistivities of 37 compounds, and typically 0.85 times."}, "notes": ["The mesh of phonons stands for a supercell 14 Å wide. The electrons' smearing of 0.4 eV, with which the phonons were calculated, can hide a weak charge-density wave. For the sums over the Fermi surface, the phonons and their coupling were interpolated onto a much denser mesh.", "The resistivity that is given without an axis is the inverse of the conductivity's mean over directions, the mean free path is a mean too, and the plasma energy a root mean square.", "In our tests on 20 superconductors, λ in r²SCAN was typically 1.5 times the value inferred from experiment."], "caution": "Some of these results are doubtful; see the notes after them.", "values": {"resistivity_300K_microohm_cm": 16, "resistivity_by_axis_300K_microohm_cm": {"a": 16, "c": 16}, "resistivity_rise_300K_percent_per_K": 0.34, "resistivity_77K_microohm_cm": 3.3, "resistivity_of_8nm_wire_along_best_of_three_axes_300K_microohm_cm": 45, "current_weighted_mean_free_path_300K_nm": 15, "drude_lifetime_300K_fs": 17, "electronic_thermal_conductivity_by_wiedemann_franz_300K_W_per_m_K": 47, "plasma_energy_eV": 4.3, "plasma_energy_by_axis_eV": {"a": 4.3, "c": 4.3}, "root_mean_square_fermi_speed_1e6_m_per_s": 0.77, "states_of_both_spins_at_fermi_level_per_eV_per_atom": 0.19, "electron_phonon_coupling_lambda": 0.23, "transport_electron_phonon_coupling": 0.25, "phonon_energy_below_which_half_of_the_transport_coupling_lies_meV": 8.8, "phonon_energy_below_which_half_of_the_resistivity_at_77K_lies_meV": 7.0}, "structure": {"cell": {"a": 7.058, "c": 3.45}, "sites": [["Pd", "3f", 0.2602, 0, 0], ["Pd", "3g", 0.6155, 0, 0.5], ["Sn", "2c", "1/3", "2/3", 0], ["As", "1b", 0, 0, 0.5]], "relaxed_in": "r²SCAN", "starting_structure": "a calculated one from the Alexandria database"}, "ground_state": {"method": "r²SCAN", "program": "dft", "energy_above_hull_meV_per_atom": 0, "magnetic_order": "none"}, "notes_on_the_results": {"notes": ["In μΩ cm, the resistivity is 1207 times the transport coupling, λ_tr, over the square of the plasma energy in eV, times 0.98 for how fully 300 K excites the phonons, and times 0.97 for the rest: the current favours the states that scatter least, and the bands change within kT of the Fermi level. The rise with temperature and the value at 77 K are by Ziman's formula, which at 77 K lay 10 to 80% above the full Boltzmann equation in our tests.", "The wire is a square one along a, the best of three directions at right angles, whose walls scatter every electron diffusely. Wires in other directions may differ: in our two tests on cubic metals, they gave up to 7% more in NiAl, and about twice as much in ReO₃.", "The mean free path isn't scaled to the converged plasma energy, and its convergence with the mesh for the Fermi surface wasn't checked. With an eighth of the points on the mesh for the Fermi surface, the resistivity comes out 1% lower, and the wire's differs by 1%. The full mesh's density of states is within 3% of the converged one. The phonons' own mesh wasn't refined."]}, "run_times": {"this_property": ["r²SCAN single point, 2 runs (9 atoms): 11 s (112 k-points) and 37 s (686 k-points) on 4 vCPUs (Intel Xeon).", "r²SCAN relaxation (9 atoms, 297 k-points, 2 steps): 22 s on 4 vCPUs (Intel Xeon).", "r²SCAN DFPT electron–phonon coupling with its ground state, Boltzmann resistivity and Eliashberg equations (9 atoms, 128 k-points, 16-point q-mesh, 3,456-point fine k- and q-mesh): 11 min on 60 vCPUs (Intel Xeon).", "Together these used 11 vCPU-hours."]}}